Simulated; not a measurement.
{"property": "core-level binding energies and their shifts (XPS)", "surface": "amorphous HfO₂ with 6.7 OH per nm²", "species": "HfF4 (hafnium tetrafluoride), adsorbed whole. Its Hf is bonded to 3 O of the surface; 3 of its F are each bonded to 1 Hf of the surface. It accepts 1 hydrogen bond.", "structure_from": "r²SCAN+rVV10 in our DFT code relaxed it, after a search with a learned potential. It's the lowest structure found in which the adsorbate stays whole, and its reactions, which may lead lower, weren't searched for. In that functional it lies at -3.47 eV from the clean slab and the free adsorbate.", "series": ["Core levels after adsorption of compounds of Hf on amorphous HfO₂ with 6.7 OH per nm², changing the ligands", "Core levels after adsorption of the compounds MF4 on amorphous HfO₂ with 6.7 OH per nm², changing the central atom M", "Core levels after adsorption of HfF4 on hydroxylated amorphous oxides, changing the oxide"], "slab": "The slab was cut from a glass that the learned potential PET-MAD-S 1.6 quenched from the melt, and that r²SCAN+rVV10 relaxed to zero stress. Its lower part is held, and carries three split water molecules. That potential placed the water, and annealed the slab, and r²SCAN+rVV10 then chose among several forms. Here its cell has 63 O, 29 Hf, 14 H and 4 F in all, on 1.19 nm², which makes 0.84 of the added species per nm². This is one patch of 1.2 nm² of one glass, whose sites differ from each other and from other patches'.", "definition": "A binding energy is the energy that takes one electron out of that atom's core shell, with the other electrons relaxed and the nuclei held, as in the main line of an X-ray photoelectron spectrum (XPS). It counts from the clean face's vacuum level, with the substrate's own lines held where they are on the clean face, as spectra are aligned in practice. A measured spectrum counts from the sample's Fermi level, and so lies several eV lower, so it's the distances between the lines here, the substrate's included, that compare with one. A shift is this line less the other, so that a positive one is a higher binding energy. Its initial-state part is the change in the depth of the shell's Kohn–Sham level without a hole, and its final-state part is the rest, which is negative where the hole is better screened. Satellites, multiplets and vibrations are left out.", "method": "Plane-wave PAW DFT in VASP 6.6.1, in r²SCAN, HSE06 and PBEsol, all on that one structure, with a cutoff of 450 eV, real-space projectors, Gaussian smearing of 0.05 eV, the Γ point, and the Coulomb kernel cut off across the vacuum. The PAW files are O, Hf_sv_GW, H and F. Each energy is the difference of two self-consistent total energies, with and without the hole (ΔSCF). The hole is spherical and has no spin, and the rest of the core is frozen. The runs have no spin. The electron leaves the slab. Our own classical correction turns the thin slab, with a hole in every cell, into a thick solid with one hole. It treats the hole as a charge in a layered dielectric (after Komsa and Pasquarello, Phys. Rev. Lett. 110, 095505, 2013), whose permittivity is the slab's own answer to a field in r²SCAN. With a hole the bands' fillings are held, with few or no empty bands, so VASP's warnings of too few bands and of their order are expected. The energy is minimised until a step gains under 3 meV, or for at most 16 steps (twice, if those still gain over 30), in PBEsol from the ground state's orbitals, and then in each other functional from the last one's. That aims at the state which grows out of the ground state, though where the hole pulls an empty level down, electrons can drift into it. Charges are Bader's, from critic2, and count the hole's own. They're only a rough guide to a shift, since a hole makes its atom's basin swell, and the border between two atoms of one element moves easily. So a species' gain of Bader electrons overstates what the hole draws from the slab, most of all where its atom is bonded to the surface. A bond here is a distance within about 0.4 Å of the sum of two covalent radii.", "scale": "The calculation gives only differences, so each functional is made to match one measured line of each element, which no shift depends on: Hf 4f7/2 at 14.2 eV from the Fermi level in hafnium (as given by the X-Ray Data Booklet), with HSE06 made to match r²SCAN on HfCl4 gas instead; F 1s at 694.31 eV in HF gas (as given by Beach, 1985); O 1s at 539.9 eV in H2O gas (as given by Ozaki et al., 2016). ", "known_errors": "Our lab check was on OH, water and small molecules on oxides, half of them on TiO₂. r²SCAN missed 14 measured shifts between two lines of one element in one sample by 0.30 eV on average, or 11% of their mean size (HSE06 by 0.31 eV and PBEsol by 0.29 eV), and by 1.1 at most, and had the right sign in 14 of the 14 of 0.2 eV or more. It missed 4 distances between lines of unlike elements by 0.34 eV on average, or 0.16% (HSE06 by 0.26 eV and PBEsol by 0.53 eV), and by 0.5 at most. That met our own marks. It had no case like this one, with such a species on this sort of substrate, so these values' errors may be larger. A transition metal's own line in a compound is less sure: r²SCAN missed 6 measured shifts of Ti, Cr, Fe and Co between gases by 0.45 eV on average, or 18% (HSE06 by 0.30 eV). The scale of Hf is set in a metallic crystal, and carries over to other materials less well. On such scales r²SCAN's binding energies of gases were off from measurements by -0.1 to +0.1 eV for Sn, -1.2 to -0.3 eV for Ti, -1.1 to -0.3 eV for Cr, +0.3 to +0.4 eV for Fe and +0.2 to +0.9 eV for Co (at most 0.3%), and no other element was tested. A distance between such a line and another element's has that error too, and shifts between like compounds should be surer. On the molecules by which we chose the PAW files, r²SCAN's shifts differed on average from those of all-electron PySCF, whose whole core relaxes, by 0.04 eV for Hf (2%; 3 molecules; 0.25 eV in the final-state part alone), 0.03 eV for F (3%; 8 molecules; 0.01 eV in the final-state part alone) and 0.03 eV for O (2%; 8 molecules; 0.05 eV in the final-state part alone). In tests on a few insulators and semiconductors, a line moved by 0.03 eV on average and 0.16 at most with the holes twice as far apart, at the same coverage (21 holes, in PBEsol); by 0.03 eV on average and 0.10 at most with a thicker slab (9 holes, in PBEsol); by 0.01 eV on average and 0.08 at most with a finer k-mesh (15 holes, in PBEsol); by 0.03 eV on average and 0.13 at most with a cutoff of 600 eV and exact projectors (9 holes, in r²SCAN). Between our thin slabs of one compound, the distance of the substrate's own lines from each other varies by up to about 0.4 eV (0.7 in SrTiO₃). No shift of a surface species from a free molecule was checked against measurements, and such a one also has the error of the face's vacuum level. The lines are for this coverage, and include the field of the species in the other cells. In three PBEsol tests outside metals, a quarter of the coverage moved a line by 0.14 to 0.37 eV, or 14 to 27% of the species' change to the vacuum level. A line also depends on its structure: bonds 0.02 Å shorter moved one molecule's Hf 4f by 0.22 eV.", "substrate": {"about": "Its own lines are of a hole on one atom near the clean slab's middle, which is only 6 Å under its outermost atoms, moved by their initial-state shifts to the mean of that element's atoms there.", "binding_energy_eV": {"Hf 4f7/2": {"r²SCAN": 20.53, "HSE06": 20.5, "PBEsol": 20.19}, "O 1s": {"r²SCAN": 534.35, "HSE06": 534.35, "PBEsol": 534.51}}, "standard_deviation_of_those_atoms'_levels_in_r²SCAN_eV": {"Hf": 0.2, "O": 0.3}, "electronic_permittivity_in_the_slab's_middle_in_r²SCAN": 4.3, "change_of_the_vacuum_level_from_the_clean_face's_in_r²SCAN_eV": 0.83}, "lines": [{"line": "Hf 4f7/2", "atom": "Hf1", "which_is": "Hf in HfF4, bonded to 4 F, and to 3 O of the surface", "atoms_like_it_with_itself": 1, "bond_lengths_ang": {"F": [1.95, 2.01, 2.1, 2.11], "surface O": [2.16, 2.18, 2.34]}, "height_over_the_clean_face's_outermost_heavy_atom_ang": -1.8, "binding_energy_eV": {"r²SCAN": 21.96, "HSE06": 22.01, "PBEsol": 21.53}, "shifts": [{"from": "the substrate's own line", "eV": {"r²SCAN": 1.43, "HSE06": 1.51, "PBEsol": 1.34}, "initial-state_part_in_r²SCAN_eV": 0.97, "final-state_part_in_r²SCAN_eV": 0.46}, {"from": "free HfF4's Hf bonded to 4 F", "eV": {"r²SCAN": -3.25, "HSE06": -3.27, "PBEsol": -3.33}, "initial-state_part_in_r²SCAN_eV": -1.03, "final-state_part_in_r²SCAN_eV": -2.22}], "in_r²SCAN": {"bader_charge_without_and_with_the_hole_e": [2.75, 2.93], "species'_gain_of_bader_electrons_with_the_hole": 0.5, "correction_for_the_hole's_images_already_included_eV": 2.5}}, {"line": "F 1s", "atom": "F2", "which_is": "F in HfF4, bonded to Hf, and to Hf of the surface", "atoms_like_it_with_itself": 3, "bond_lengths_ang": {"Hf": [2.1], "surface Hf": [2.21]}, "height_over_the_clean_face's_outermost_heavy_atom_ang": -1.6, "binding_energy_eV": {"r²SCAN": 689.36, "HSE06": 689.3, "PBEsol": 689.31}, "shifts": [{"from": "free HfF4's F bonded to Hf", "eV": {"r²SCAN": -3.24, "HSE06": -3.3, "PBEsol": -3.31}, "initial-state_part_in_r²SCAN_eV": -1.62, "final-state_part_in_r²SCAN_eV": -1.62}], "in_r²SCAN": {"bader_charge_without_and_with_the_hole_e": [-0.76, -0.01], "species'_gain_of_bader_electrons_with_the_hole": 0.24, "range_of_the_like_atoms'_initial-state_shifts_from_this_one_eV": [-0.2, 0.07], "correction_for_the_hole's_images_already_included_eV": 2.52}}, {"line": "F 1s", "atom": "F3", "which_is": "F in HfF4, bonded to Hf", "atoms_like_it_with_itself": 1, "bond_lengths_ang": {"Hf": [1.95]}, "hydrogen_bonds": ["accepted from O, 1.81 Å from the H"], "height_over_the_clean_face's_outermost_heavy_atom_ang": 0.0, "binding_energy_eV": {"r²SCAN": 689.31, "HSE06": 689.25, "PBEsol": 689.32}, "shifts": [{"from": "free HfF4's F bonded to Hf", "eV": {"r²SCAN": -3.29, "HSE06": -3.35, "PBEsol": -3.3}, "initial-state_part_in_r²SCAN_eV": -1.74, "final-state_part_in_r²SCAN_eV": -1.55}], "in_r²SCAN": {"bader_charge_without_and_with_the_hole_e": [-0.72, 0.03], "species'_gain_of_bader_electrons_with_the_hole": 0.26, "correction_for_the_hole's_images_already_included_eV": 2.74}}, {"line": "O 1s", "atom": "O4", "which_is": "surface O bonded to 3 Hf, and to Hf of the species", "atoms_like_it_with_itself": 2, "bond_lengths_ang": {"Hf": [2.08, 2.12, 2.39], "species Hf": [2.16]}, "height_over_the_clean_face's_outermost_heavy_atom_ang": -3.7, "binding_energy_eV": {"r²SCAN": 534.96, "HSE06": 535.0, "PBEsol": 535.07}, "shifts": [{"from": "the substrate's own line", "eV": {"r²SCAN": 0.62, "HSE06": 0.65, "PBEsol": 0.56}, "initial-state_part_in_r²SCAN_eV": 0.42, "final-state_part_in_r²SCAN_eV": 0.2}], "in_r²SCAN": {"bader_charge_without_and_with_the_hole_e": [-1.35, -0.81], "range_of_the_like_atoms'_initial-state_shifts_from_this_one_eV": [0.0, 0.11], "correction_for_the_hole's_images_already_included_eV": 2.35}}, {"line": "Hf 4f7/2", "atom": "Hf5", "which_is": "surface Hf bonded to 6 O, and to F of the species", "atoms_like_it_with_itself": 1, "bond_lengths_ang": {"O": [1.97, 2.01, 2.08, 2.08, 2.18, 2.26], "species F": [2.39]}, "height_over_the_clean_face's_outermost_heavy_atom_ang": -3.8, "binding_energy_eV": {"r²SCAN": 20.47, "HSE06": 20.45, "PBEsol": 20.14}, "shifts": [{"from": "the substrate's own line", "eV": {"r²SCAN": -0.05, "HSE06": -0.04, "PBEsol": -0.05}, "initial-state_part_in_r²SCAN_eV": -0.16, "final-state_part_in_r²SCAN_eV": 0.11}], "in_r²SCAN": {"bader_charge_without_and_with_the_hole_e": [2.62, 2.78], "correction_for_the_hole's_images_already_included_eV": 2.32}}, {"line": "Hf 4f7/2", "atom": "Hf6", "which_is": "surface Hf bonded to 6 O, and to F of the species", "atoms_like_it_with_itself": 2, "bond_lengths_ang": {"O": [2.03, 2.04, 2.06, 2.1, 2.28, 2.44], "species F": [2.21]}, "height_over_the_clean_face's_outermost_heavy_atom_ang": -3.2, "binding_energy_eV": {"r²SCAN": 20.99, "HSE06": 21.0, "PBEsol": 20.62}, "shifts": [{"from": "the substrate's own line", "eV": {"r²SCAN": 0.47, "HSE06": 0.5, "PBEsol": 0.43}, "initial-state_part_in_r²SCAN_eV": 0.33, "final-state_part_in_r²SCAN_eV": 0.14}], "in_r²SCAN": {"bader_charge_without_and_with_the_hole_e": [2.65, 2.8], "correction_for_the_hole's_images_already_included_eV": 2.34}}, {"line": "O 1s", "atom": "O7", "which_is": "surface O bonded to H and 2 Hf, and to Hf of the species", "atoms_like_it_with_itself": 1, "bond_lengths_ang": {"H": [1.03], "Hf": [2.11, 2.33], "species Hf": [2.34]}, "hydrogen_bonds": ["donated to O, 1.45 Å from the H"], "height_over_the_clean_face's_outermost_heavy_atom_ang": -2.5, "binding_energy_eV": {"r²SCAN": 535.72, "HSE06": 535.72, "PBEsol": 535.77}, "shifts": [{"from": "the substrate's own line", "eV": {"r²SCAN": 1.37, "HSE06": 1.37, "PBEsol": 1.25}, "initial-state_part_in_r²SCAN_eV": 0.75, "final-state_part_in_r²SCAN_eV": 0.62}], "in_r²SCAN": {"bader_charge_without_and_with_the_hole_e": [-1.37, -0.84], "correction_for_the_hole's_images_already_included_eV": 2.44}}], "agreement_of_the_functionals": {"shifts_whose_sign_they_agree_on": 7, "shifts_whose_sign_they_disagree_on": 0, "other_shifts_within_0.1_eV_of_zero_in_one_or_more": 1, "their_mean_span": "0.08 eV, or 5% of the shifts' mean size"}, "clean_face's_top_atoms'_binding_energies_in_r²SCAN_eV": ["O bonded to H and 2 Hf, 2.6 Å deep: 535.39", "O bonded to H and 2 Hf, 1.3 Å deep: 536.52", "Hf bonded to 6 O, 3.3 Å deep: 20.79", "O bonded to H and Hf, 1.5 Å deep: 535.20", "Hf bonded to 7 O, 3.3 Å deep: 20.74", "O bonded to 3 Hf, 3.4 Å deep: 534.43", "O bonded to 4 Hf, 3.5 Å deep: 533.94", "O bonded to 4 Hf, 3.2 Å deep: 534.44"], "structure": {"about": "In Å, with z along the outward normal. The atoms with lines are numbered, and the rest of the species and the slab's nearest atoms follow.", "cell_ang": [[11.045, 0.0, 0.0], [-0.301, 10.819, 0.0], [0.0, 0.0, 23.0]], "atoms": ["Hf1 0.00 0.00 0.00", "F2 0.67 -1.97 0.27", "F3 -0.61 -0.12 1.85", "O4 0.44 1.04 -1.84", "Hf5 2.45 1.58 -2.00", "Hf6 0.18 -3.37 -1.36", "O7 -1.78 1.33 -0.71", "F 1.99 0.26 -0.06", "F 0.15 2.02 0.59", "H -1.96 1.06 -1.68", "H -2.32 -0.68 1.69", "O 4.13 1.51 -0.97", "O 2.48 1.50 -4.02", "O -0.85 -3.87 -3.05", "O 2.15 -3.85 -1.30", "O 1.01 -1.83 -2.46", "O 1.64 3.28 -1.12", "O -1.46 -3.69 -0.08", "Hf -3.70 1.18 0.17", "Hf -0.29 -0.41 -3.20", "Hf -0.42 3.17 -1.16", "O 3.17 -0.42 -2.51", "O -1.15 -1.32 -1.29", "O 3.64 3.35 -2.75", "O 0.44 -5.60 -1.75", "H -2.02 1.80 2.11", "O -1.99 0.70 -3.08", "O -2.95 -0.75 0.96", "H -1.66 -4.64 0.06", "O -2.85 2.11 1.72", "H -2.07 3.69 0.74", "O -4.41 1.81 -1.63", "O -1.64 4.19 0.02"]}, "run_times": ["the ground state of a slab in VASP, in PBEsol and then r²SCAN and then HSE06, with its answer to a field (110 atoms): 1,541 s on 16 vCPUs (Intel Xeon).", "a core hole of a slab in VASP, in PBEsol and then r²SCAN and then HSE06, 7 runs (110 atoms): 869 to 1,375 s each on 16 vCPUs (AMD EPYC, Intel Xeon)."]}